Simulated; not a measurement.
{"formula": "SrWF5", "space_group": "C2/c", "property": "dielectric response", "method": {"name": "r²SCAN+U (U = 3 eV on W) finite displacements for the vibrations and the Born charges, by forces and Berry phases, and HSE06 perturbation theory for the electronic permittivity, at 0 K, in its magnetic order", "program": "dft", "known_error": "In our tests of this method on magnetic insulators in which HSE06 gave a value, most of them with a U, the electronic permittivity was typically 5% from the measured one (12 crystals, whose mean errors reached 10%), and the static one typically 7% (15, many measured at room temperature, whose mean errors reached 21%), but no tested crystal had a moment on a 4d or 5d metal."}, "notes": ["Perturbation theory here doesn't take r²SCAN with spin, so the electronic permittivity is HSE06's, on the same structure.", "The indices and the reflectance, at normal incidence, hold well below the gap and above the vibrations, and the polarisability is by Clausius and Mossotti's relation. A single permittivity is a mean over directions, and the single index and the reflectance follow from the mean electronic permittivity. The principal indices are listed lowest first, and the birefringence is their spread.", "Tensors have x along a and y in the plane of a and b, and a Born tensor is that of the atom at its site's listed position, with a row for each direction of the field. An element's sites are numbered in the structure's order.", "The listed frequencies are harmonic, at Γ and transverse, with each degenerate set given once. Stability away from Γ wasn't calculated.", "The values leave out spin–orbit coupling.", "The remaining notes are on the crystal's structure and ground state.", "The gap in r²SCAN+U may be too narrow, but a U on Mo or W can also open a gap in a crystal that is really a metal.", "The magnetic orders were compared without spin–orbit coupling, which is strong on W, and can change which is lowest.", "r²SCAN+U can choose the wrong magnetic order, or give one to a crystal that really has none."], "caution": "The crystal's structure or ground state is in some doubt; see the notes after the results.", "structure": {"cell": {"a": 9.651, "b": 7.013, "c": 8.029, "beta": 114.4}, "sites": [["Sr", "4e", 0, 0.4621, 0.25], ["W", "4a", 0, 0, 0], ["F", "4e", 0, 0.0935, 0.25], ["F", "8f", 0.0074, 0.295, 0.9741], ["F", "8f", 0.2318, 0.0222, 0.6186]], "relaxed_in": "r²SCAN+U (U = 3 eV on W)", "starting_structure": "a calculated one from the Alexandria database"}, "values": {"static_permittivity": 4.9, "electronic_permittivity": 2.16, "ionic_permittivity": 2.75, "refractive_index": 1.47, "principal_refractive_indices": [1.458, 1.469, 1.478], "birefringence": 0.02, "reflectance_below_the_gap": 0.036, "electronic_polarisability_Å3_per_formula_unit": 8.22, "static_permittivity_tensor": [[4.42, 0, -0.37], [0, 5.17, 0], [-0.37, 0, 5.12]], "electronic_permittivity_tensor": [[2.16, 0, -0.01], [0, 2.13, 0], [-0.01, 0, 2.18]], "born_charges_e": [{"site": "Sr", "mean": 2.54, "tensor": [[2.63, 0, 0.1], [0, 2.53, 0], [0.11, 0, 2.45]]}, {"site": "W", "mean": 3.12, "tensor": [[3.16, -0.31, 0.11], [-0.21, 3.14, 0.25], [0.1, 0.4, 3.05]]}, {"site": "F1", "mean": -1.13, "tensor": [[-0.68, 0, 0.73], [0, -0.74, 0], [0.74, 0, -1.98]]}, {"site": "F2", "mean": -1.13, "tensor": [[-0.61, -0.13, 0.17], [-0.06, -1.89, 0.11], [0.17, 0.18, -0.9]]}, {"site": "F3", "mean": -1.13, "tensor": [[-1.95, -0.13, -0.64], [-0.09, -0.58, -0.02], [-0.65, -0.03, -0.86]]}], "infrared_active_frequencies_cm-1": [83, 103, 107, 126, 143, 150, 165, 172, 177, 190, 193, 209, 220, 238, 260, 339, 411, 414, 461, 476, 509], "permittivity_that_each_adds": [0.1, 0.29, 0.03, 0.01, 0.51, 0.12, 0.01, 0.04, 0.25, 0.05, 0.07, 0.01, 0.0, 0.0, 0.31, 0.07, 0.06, 0.3, 0.16, 0.36, 0.01], "other_optical_frequencies_cm-1": [40, 46, 52, 73, 114, 119, 137, 151, 165, 185, 206, 224, 270, 463, 474, 510, 565, 583], "highest_polar_longitudinal_frequency_cm-1": 590}, "ground_state": {"method": "r²SCAN+U", "program": "dft", "energy_above_hull_meV_per_atom": 48, "magnetic_order": "antiferromagnetic"}, "notes_on_the_results": {"notes": ["Of the 2.75 that the ions add to the mean permittivity, 0.51 comes from the vibration at 143 cm⁻¹ (kinetic energy 69% F and 29% Sr), 0.36 from that at 476 cm⁻¹ (86% F and 13% W) and 0.31 from that at 260 cm⁻¹ (80% F and 11% Sr). The lowest vibration that adds 0.1 or more is at 103 cm⁻¹ (44% Sr, 30% F and 26% W), and adds 0.29. The polar vibrations' mean frequency, weighted by what each adds and taken over inverse squares, is 179 cm⁻¹. That leaves out those under 103 cm⁻¹, which together add only 0.10.", "The lowest optical vibration's kinetic energy is 100% F, and the highest one's 99% F.", "The structure's symmetry forbids piezoelectricity.", "For comparison, the crystal was relaxed again and calculated wholly in PBEsol, with a U of 6.2 eV on W. Its volume there is 0.2% smaller. Its gap on the k-mesh is then 3.78 eV. That gives a mean electronic permittivity of 2.21 and a static one of 5.13, with the lowest vibration at 45 cm⁻¹. That relaxation, and any run in PBEsol with phonons or Berry phases, count in this record's times, but not in its values.", "The remaining notes are on the crystal's structure and ground state.", "The lowest calculated mixture of competing phases rests on the fitted energy of W, with which that metal's compounds are usually off by 0.1 eV for each of its atoms, and seldom by over 0.3. Alloys and other metal-rich compounds of W are left out in r²SCAN+U, and one of them might lower the mixture."]}, "run_times": {"this_property": ["r²SCAN+U finite-difference Γ-point phonons with their ground state (14 atoms, 45 k-points, spin-polarised): 6.7 min on 16 vCPUs (Intel Xeon).", "r²SCAN+U single point with Berry-phase polarisation, 22 runs (14 atoms, 48 k-points, spin-polarised): 9 to 22 s each on 16 vCPUs (Intel Xeon), summing to 4.9 min.", "HSE06 single point (14 atoms, 12 k-points, spin-polarised): 23 s on 16 vCPUs (Intel Xeon).", "HSE06 DFPT permittivity and Born charges with their ground state (14 atoms, 12 k-points, further k-points of its own for the field's response, spin-polarised): 6.5 min on 16 vCPUs (Intel Xeon).", "PBEsol+U single point (14 atoms, 45 k-points, spin-polarised): 15 s on 4 vCPUs (Intel Xeon).", "PBEsol+U single point (14 atoms, 192 k-points, spin-polarised): 28 s on 16 vCPUs (Intel Xeon).", "PBEsol+U relaxation (14 atoms, 45 k-points, spin-polarised, 5 steps): 11 s on 16 vCPUs (Intel Xeon).", "PBEsol+U single point with band energies, 2 runs (14 atoms, 192 k-points, spin-polarised): 17 s (bands at 180 k-points) and 18 s (bands at 29 k-points) on 16 vCPUs (Intel Xeon).", "PBEsol+U DFPT Γ-point phonons, permittivity and Born charges with their ground state (14 atoms, 45 k-points, further k-points of its own for the field's response, spin-polarised): 63 s on 16 vCPUs (AMD EPYC).", "Together these used 5.6 vCPU-hours."]}}